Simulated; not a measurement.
{"formula": "Na2Zr4(AsO4)3(PO4)3", "space_group": "R32", "property": "relaxed structure and formation energy", "method": {"name": "r²SCAN", "program": "dft", "known_error": "On oxides and halides in our tests, it missed measured formation enthalpies by 0.07 eV per atom and volumes by 1% on average. Its competing phases and elements may have used any of our builds. Put on one zero, their energies agreed within 0.13 meV per atom in nine of ten, but about one magnetic run in fifty ended in another state."}, "notes": ["A learned potential took the relaxation's first steps, and DFT finished it. No distortion of lower symmetry was looked for, except any that an order of spins or orbitals brings, so the crystal may be unstable against one.", "The hull is built from a list of measured and predicted phases of these elements, in the same method. Most of those were relaxed by a learned potential and then loosely by DFT, which in a few left the potential's cell as it was.", "In our tests the cohesive energies of 22 transition metals missed by 0.4 eV per atom on average, and a compound carries its elements' errors in proportion.", "A label such as Zr1 counts that element's sites, in the structure's order.", "Our list of phases has no other structure of this formula, so none was compared.", "The relaxed crystal is itself among the listed phases, one from the Materials Project.", "The gap in r²SCAN is typically 20 to 30% too narrow, by our tests."], "structure": {"cell": {"a": 9.029, "c": 22.907}, "sites": [["Na", "6c", 0, 0, 0.2534], ["Zr", "6c", 0, 0, 0.1104], ["Zr", "6c", 0, 0, 0.3977], ["As", "9d", 0.2889, 0, 0], ["P", "9e", 0.7079, 0, 0.5], ["O", "18f", 0.0043, 0.8091, 0.4455], ["O", "18f", 0.0205, 0.1963, 0.9397], ["O", "18f", 0.0235, 0.1833, 0.6635], ["O", "18f", 0.0236, 0.8276, 0.167]], "relaxed_in": "r²SCAN", "before_relaxation": {"source": "a calculated one from the Materials Project", "space_group": "R32", "cell": {"a": 9.135, "c": 23.388}, "sites": [["Na", "6c", 0, 0, 0.2515], ["Zr", "6c", 0, 0, 0.1093], ["Zr", "6c", 0, 0, 0.3981], ["As", "9d", 0.2894, 0, 0], ["P", "9e", 0.7099, 0, 0.5], ["O", "18f", 0.0135, 0.8159, 0.4464], ["O", "18f", 0.0195, 0.1966, 0.9396], ["O", "18f", 0.0243, 0.1819, 0.6637], ["O", "18f", 0.0255, 0.8267, 0.1645]]}}, "values": {"formation_energy_eV_per_atom": -2.6, "energy_above_hull_meV_per_atom": 5, "cohesive_energy_eV_per_atom": 5.71, "band_gap_eV": 4.74, "gap_is_direct": true, "least_direct_gap_eV": 4.74, "density_g_per_cm3": 3.43, "volume_Å3_per_atom": 14.97, "magnetic_order": "none", "dimensions_of_bonding": 3, "is_polar": false, "nearest_neighbours_Å": {"P–O": 1.54, "As–O": 1.67, "Zr–O": 2.04, "Na–O": 2.46}, "neighbours": {"Na": "6 O (3 at 2.46 and 3 at 2.59 Å)", "Zr1 and Zr2": "6 O at 2.04 to 2.12 Å [ZrO₆ octahedron, angles 80 to 95°]", "As": "4 O at 1.67 Å [AsO₄ tetrahedron, angles 106 to 113°]", "P": "4 O at 1.54 Å", "O1": "1 P at 1.54 Å and 1 Zr at 2.06 Å (P–O–Zr 158°)", "O2": "1 As at 1.67 Å and 1 Zr at 2.04 Å (As–O–Zr 156°)", "O3": "1 As at 1.67 Å, 1 Zr at 2.10 Å (As–O–Zr 141°) and 1 Na at 2.46 Å", "O4": "1 P at 1.54 Å, 1 Zr at 2.12 Å (P–O–Zr 142°) and 1 Na at 2.59 Å"}, "shortest_distances_of_other_pairs_Å": {"Na–Zr": 3.28}, "lowest_mixture_of_other_formulas": [{"formula": "NaZr2(AsO4)3", "space_group": "R-3c", "share_of_atoms": 0.5, "formation_energy_eV_per_atom": -2.265, "structure_is_from": "the Materials Project"}, {"formula": "NaZr2(PO4)3", "space_group": "R-3c", "share_of_atoms": 0.5, "formation_energy_eV_per_atom": -2.946, "structure_is_from": "the Materials Project"}], "energy_above_that_mixture_meV_per_atom": 5}, "notes_on_the_results": {"notes": ["Through its 6 O, Na shares faces with 2 Zr, and corners with 3 As and 3 P. Through its 6 O, each Zr shares a face with 1 Na, and corners with 3 As and 3 P. Through its 4 O, As shares corners with 2 Na and 4 Zr. Through its 4 O, P shares corners with 2 Na and 4 Zr.", "The formation energy is relative to bcc Na, ω-Zr (lower in r²SCAN than its usual form), black As (not its usual form), black P (measured enthalpies usually start from red P or else from white P, which lies higher) and O₂ molecules.", "No moments survive from a start with parallel spins.", "The band gap is direct, at Γ."]}, "run_times": {"relaxation_and_ground_state": ["The learned potential PET-MAD, first guess at the structure, which DFT may not use (36 atoms): 22 s on 4 vCPUs (AMD EPYC).", "r²SCAN single point (36 atoms, 16 k-points, spin-polarised): 28 s on 4 vCPUs (Intel Xeon).", "r²SCAN single point (36 atoms, 4×4×4 k-mesh): 14 s on 16 vCPUs (Intel Xeon).", "r²SCAN relaxation (36 atoms, 16 k-points, 5 steps): 12 s on 16 vCPUs (Intel Xeon).", "r²SCAN single point with band energies (36 atoms, 16 k-points, bands at 28 k-points): 25 s on 16 vCPUs (Intel Xeon).", "r²SCAN single point with band energies (36 atoms, 16 k-points, bands at 3 k-points): 31 s on 4 vCPUs (Intel Xeon).", "Together these used 19 vCPU-minutes."]}}